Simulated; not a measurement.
{"formula": "Ag3OsBr2F6", "space_group": "C2/m", "property": "a calculation that gave no result", "of": {"calculation": "magnetocrystalline anisotropy", "settings": {"functional": "r2SCAN", "self-consistent": false}}, "method": {"name": "magnetocrystalline anisotropy, for the crystal as relaxed in r²SCAN", "program": "dft"}, "notes": ["The remaining notes are on the crystal's structure and ground state.", "With spin–orbit coupling a gap in r²SCAN is usually too narrow, so it needn't be nearer the real one than the gap without.", "The magnetic orders were compared without spin–orbit coupling, which is strong on Os, and can change which is lowest.", "r²SCAN can choose the wrong magnetic order, or give one to a crystal that really has none."], "caution": "The crystal's structure or ground state is in some doubt; see the notes after the results.", "structure": {"cell": {"a": 13.687, "b": 7.046, "c": 4.649, "beta": 91.29}, "sites": [["Ag", "2a", 0, 0, 0], ["Ag", "4f", 0.25, 0.25, 0.5], ["Os", "2d", 0, 0.5, 0.5], ["Br", "4i", 0.1867, 0, 0.1353], ["F", "4i", 0.3876, 0, 0.7289], ["F", "8j", 0.0603, 0.3069, 0.725]], "relaxed_in": "r²SCAN", "starting_structure": "a calculated one from the Alexandria database"}, "ground_state": {"method": "r²SCAN", "program": "dft", "energy_above_hull_meV_per_atom": 0, "magnetic_order": "antiferromagnetic"}, "notes_on_the_results": {"notes": ["The anisotropy is not settled, since second variation couldn't be solved, and self-consistent runs alone aren't made for an order of so low a symmetry. The finest k-mesh has 30 points, with a smearing of 0.05 eV.", "The remaining notes are on the crystal's structure and ground state.", "Without a U, the gap in r²SCAN of a compound with moments on an open d shell can be several times too narrow."]}, "run_times": {"this_calculation": ["r²SCAN single point with force-theorem magnetic anisotropy, stopped by an error (24 atoms, 30 k-points, spin-polarised): 60 s on 16 vCPUs (Intel Xeon).", "r²SCAN single point (24 atoms, 30 k-points, spin-polarised): 19 s on 16 vCPUs (Intel Xeon).", "pymatgen, Ewald sums of magnetic dipoles: 1 s on 4 vCPUs (AMD EPYC).", "Together these used 21 vCPU-minutes."]}}